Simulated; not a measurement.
{"formula": "TmCd", "space_group": "Pm-3m", "property": "relaxed structure and ground state", "method": {"name": "optB86b-vdW", "program": "VASP 6.6.1", "in_general": "The crystal is relaxed with density functional theory in VASP, a plane-wave PAW code, using optB86b-vdW, a nonlocal van der Waals functional, with spin. DFT starts from a learned potential's guess (PET-MAD or PET-OMat) where that lies near the starting structure, and from the starting structure too where the guess goes far. A few collinear magnetic orders are tried wherever a moment survives, and the relaxation keeps the starting symmetry unless such an order lowers it. All this is at 0 K, for perfectly ordered crystals, without zero-point energy, spin–orbit coupling or a Hubbard U. VASP gives the energies, forces and stresses, and our own optimiser moves the atoms and the cell, with the stress corrected for the finite cutoff.", "caveats": ["Holding 4f in the core can leave false steps in formation energy against La and Lu, which keep it in the valence. We haven't measured them in optB86b-vdW. A frozen 4f shell overstates the lanthanides' contraction. In our r²SCAN tests against measured cells, insulators' volumes were typically 2% too large with Pr or Nd and 1 to 2% too small with Dy to Tm, against 0.5% too large with Y, La or Lu.", "Our PAW files hold the 4f electrons of Tm in the core, as those of a trivalent ion, so its 4f moments and levels are left out unless a method treats that shell by name."]}, "notes": ["Tm is calculated as trivalent, with its 4f electrons held in the core, so their moment and levels are left out.", "Holding 4f in the core can leave false steps in formation energy against La and Lu, which keep it in the valence. We haven't measured them in optB86b-vdW. A frozen 4f shell overstates the lanthanides' contraction. In our r²SCAN tests against measured cells, insulators' volumes were typically 2% too large with Pr or Nd and 1 to 2% too small with Dy to Tm, against 0.5% too large with Y, La or Lu."], "structure": {"cell": {"a": 3.653}, "sites": [["Tm", "1a", 0, 0, 0], ["Cd", "1b", 0.5, 0.5, 0.5]], "relaxed_in": "optB86b-vdW", "starting_structure": "a measured one from the Crystallography Open Database", "before_relaxation": {"space_group": "Pm-3m", "cell": {"a": 3.645}, "sites": [["Tm", "1a", 0, 0, 0], ["Cd", "1b", 0.5, 0.5, 0.5]]}}, "values": {"volume_Å3_per_atom": 24.38, "density_g_per_cm3": 9.58, "formation_energy_eV_per_atom": -0.334, "band_gap_eV": 0.0, "magnetic_order_without_4f_moments": "none"}, "measured": ["Measured at an unlisted temperature: a = 3.645 Å (Dopovidi Akademii Nauk Ukrains'koi RSR, page 1025, 1966; COD 1524774). The relaxed volume is 0.7% larger."], "notes_on_the_results": {"notes": ["Relaxed TmCd: space group Pm-3m, 2 atoms in the primitive cell, 24.38 Å³ per atom, 9.58 g/cm³", "Neighbours: Tm has 8 Cd at 3.16 Å and 6 Tm at 3.65 Å. Cd has 8 Tm at 3.16 Å and 6 Cd at 3.65 Å.", "Formation energy: −0.334 eV per atom, from hcp Tm (space group P6_3/mmc) and hcp Cd (space group P6_3/mmc).", "Magnetism: no moments. No lower state came from starting with parallel spins. Tm's 4f moment is left out, since its 4f electrons are held in the core.", "Band gap (optB86b-vdW): none, so it is a metal. The density of states at the Fermi level, averaged over about 0.1 eV, is 0.92 per eV per atom."]}, "run_times": {"this_calculation": ["The learned potential PET-OMat, first guess at the structure, which DFT may not use (2 atoms): 10 s on 4 vCPUs (Intel Xeon).", "VASP, optB86b-vdW single point, 3 runs (2 atoms, light settings): from 12 s (5×5×5 k-mesh, spin-polarised) to 18 s (864 k-points, spin-polarised) on 16 vCPUs (Intel Xeon), summing to 44 s.", "The learned potential PET-OMat, finite-difference Hessian to precondition DFT's relaxation, 2 runs (2 atoms): 9 to 13 s each on 4 vCPUs (Intel Xeon).", "VASP, optB86b-vdW relaxation, 2 runs (2 atoms, 3 steps): 27 s (11×11×11 k-mesh) and 45 s (2,916 k-points) on 16 vCPUs.", "VASP, optB86b-vdW single point with band energies (2 atoms, 11×11×11 k-mesh, bands at 91 k-points): 27 s on 16 vCPUs (AMD EPYC).", "Together these used 40 vCPU-minutes."]}}